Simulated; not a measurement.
{"material": "amorphous Al₄₀Ta₃₇Zr₁₈Si₅ oxide", "nominal_atomic_percent": {"Al": 13.4, "O": 66.5, "Si": 1.68, "Ta": 12.4, "Zr": 6.03}, "how_its_cells_were_made": "The learned potential PET-MAD-S 1.6 cooled 6 melts of about 100 atoms (starting temperature 4000 to 4500 K) at 87 to 98 K/ps, with its pressure corrected to DFT's, to 45% of their starting temperature, and then to 300 K in a few ps. VASP, in r²SCAN+rVV10 without spin, then relaxed each glass's atoms and volume at 0 K. Springs kept the hot anions from pairing. So fast a quench leaves more disorder than a real glass has, and the composition may really crystallise or unmix.", "cell": "Number 1 of 6. One cell's values scatter about the glass's.", "atoms_in_the_cell": {"Al": 14, "O": 67, "Si": 2, "Ta": 12, "Zr": 6}, "structure": {"method": "A learned potential's quench, last relaxed in r²SCAN+rVV10 by our DFT code.", "cubic_cell_side_angstrom": 10.665, "positions_angstrom": {"Al": [[2.27, 5.75, 5.38], [4.01, 0.82, 2.96], [2.46, 10.52, 8.43], [7.66, 1.7, 9.6], [2.13, 3.04, 7.24], [1.12, 8.47, 6.91], [4.25, 8.08, 6.94], [3.56, 1.01, 0.04], [7.82, 8.59, 5.54], [5.69, 10.16, 8.62], [3.31, 1.55, 5.68], [3.71, 4.42, 10.48], [8.05, 0.96, 6.69], [5.51, 10.17, 5.4]], "O": [[8.97, 1.74, 8.31], [2.78, 8.85, 7.62], [0.95, 3.32, 8.53], [5.81, 4.68, 7.26], [6.06, 8.95, 9.85], [3.89, 7.27, 0.23], [6.05, 3.68, 1.76], [10.46, 4.27, 1.41], [9.98, 0.54, 2.67], [8.08, 7.76, 7.04], [10.03, 3.34, 5.81], [4.97, 1.03, 6.11], [9.31, 8.81, 4.6], [4.19, 2.39, 3.83], [3.04, 0.24, 4.4], [7.68, 9.25, 2.21], [5.03, 6.99, 8.36], [3.83, 3.11, 6.78], [1.77, 7.48, 5.34], [4.22, 0.36, 9.11], [4.82, 0.66, 1.3], [2.34, 1.16, 7.26], [6.23, 4.62, 4.27], [5.31, 5.15, 10.46], [7.6, 1.56, 2.67], [0.69, 5.04, 4.39], [3.56, 4.31, 1.73], [9.16, 7.99, 9.65], [0.61, 9.72, 8.22], [3.45, 4.92, 8.72], [10.09, 10.33, 0.13], [6.47, 3.04, 9.36], [8.55, 5.07, 7.05], [8.13, 5.4, 1.62], [0.35, 1.91, 0.76], [8.64, 6.12, 4.15], [9.08, 3.79, 3.52], [3.76, 6.36, 6.47], [7.3, 10.27, 5.71], [7.25, 0.52, 0.15], [7.38, 6.13, 9.62], [4.22, 8.78, 5.2], [9.97, 5.15, 9.11], [0.12, 7.14, 7.65], [5.49, 9.28, 7.14], [6.82, 0.77, 8.14], [1.81, 2.7, 5.44], [8.39, 2.94, 0.21], [1.37, 7.33, 9.87], [1.09, 8.78, 0.97], [1.65, 4.91, 6.83], [1.05, 9.71, 5.6], [2.02, 5.13, 0.07], [7.38, 2.59, 6.22], [6.26, 7.14, 1.46], [1.15, 9.85, 3.15], [1.17, 6.2, 2.29], [6.78, 7.87, 4.34], [3.44, 5.09, 4.24], [9.57, 0.77, 5.72], [2.52, 1.15, 1.84], [2.99, 8.1, 2.66], [0.69, 2.71, 3.22], [5.48, 10.56, 3.55], [2.07, 0.02, 10.25], [9.54, 7.34, 2.18], [3.16, 2.72, 10.47]], "Si": [[4.55, 5.56, 7.67], [0.58, 3.42, 4.69]], "Ta": [[7.66, 7.4, 2.73], [4.67, 4.1, 3.3], [7.04, 4.37, 0.39], [0.08, 8.88, 9.82], [2.55, 8.94, 4.28], [10.29, 10.33, 4.45], [5.7, 7.2, 10.28], [8.79, 6.6, 8.3], [2.18, 7.17, 1.06], [0.88, 0.09, 1.39], [6.7, 0.17, 1.91], [10.02, 5.59, 2.75]], "Zr": [[1.65, 3.35, 1.36], [9.37, 2.45, 2.02], [5.67, 2.63, 7.41], [1.28, 5.55, 8.74], [9.75, 3.48, 7.82], [7.98, 4.37, 5.14]]}}, "density": {"method": "The volume that VASP's r²SCAN+rVV10 gave after the learned potential's quench.", "known_error": "It was 4% from the measured density (root mean square) in 45 oxide glasses and dense films.", "g_per_cm3": 5.78}, "thermal_conductivity": {"method": "Calculated by the harmonic theory of Allen and Feldman, in r²SCAN+rVV10 without spin, by our plane-wave PAW DFT code. That relaxed the cell's atoms again at its volume, to 0.003 eV/Å, and found its force constants by perturbation theory, at 500 eV and Γ. They were interpolated to 4×4×4 wavevectors, with the long-ranged forces of the Born charges. A mode's diffusivity sums its couplings to the others by the heat flux, and we gave that sum's delta function a Gaussian's standard deviation of 1.3 meV, which is four spacings of the lower half of the modes. The modes have Bose–Einstein statistics, and the structure is frozen at every temperature. Anharmonicity, the long free paths of sound waves, any electrons' heat and a film's interfaces are left out.", "known_error": "It usually reads low, and it failed its check on films. For about 55 bulk oxide glasses at room temperature, it gave a median 0.8 of the measured value, and 0.65 to 1.1 for eight in ten. About a quarter of those were measured as diffusivities, which we multiplied by our own heat capacities. For 19 oxide and nitride films the median was 0.8 too, but that range was 0.5 to 1.6, and it predicted the changes between one laboratory's films no better than assuming none. In–Zn and In–Ga–Zn oxides read 0.45 to 0.75, and no oxide of Hf or Zr could be checked. Other temperatures are nearly unchecked, and the cold values can be much lower still, as Si₃N₄'s was at 100 K.", "at_300_k_w_per_m_k": 0.893, "along_x_y_and_z_at_300_k_w_per_m_k": [0.876, 0.874, 0.929], "by_temperature_w_per_m_k": {"100 K": 0.39, "150 K": 0.572, "200 K": 0.712, "250 K": 0.816, "300 K": 0.893, "400 K": 0.994, "500 K": 1.05, "600 K": 1.09}}, "dielectric_response": {"method": "Perturbation theory in r²SCAN+rVV10 by our DFT code, on a shifted 2×2×2 mesh, with the ions' part from the harmonic modes at Γ. One soft mode can dominate that part in a cell.", "known_error": "These weren't themselves checked against measurements. In 356 oxide cells both constants were a median 2% above those of a method in VASP, whose static constant erred by about 25% against measured oxides. That one was 1.6 to 1.8 times too high for five of nine films with much La or Zr, and only 0.4 to 0.6 of the four highest measured constants, those of Nb₂O₅, SrTa₂O₆, LaLuO₃ and a bismuth borate.", "electronic_dielectric_constant": 3.83, "static_dielectric_constant": 13.6, "mean_born_charges_e": {"Al": 3.14, "O": -2.21, "Si": 3.52, "Ta": 5.63, "Zr": 4.95}}, "run_times": ["r²SCAN+rVV10 relaxation, perturbation theory with a field and Allen–Feldman sums in our DFT code (101 atoms): 536 s on 16 vCPUs (AMD EPYC)."]}